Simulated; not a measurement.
{"formula": "Ce3AlC", "space_group": "Pm-3m", "property": "relaxed structure and formation energy", "method": {"name": "r²SCAN", "program": "dft", "known_error": "On alloys and other crystals with few anions or none in our tests, it missed measured formation enthalpies by 0.05 eV per atom and volumes by 1.5% on average."}, "notes": ["A learned potential took the relaxation's first steps, and DFT finished it. No distortion of lower symmetry was looked for, except any that an order of spins or orbitals brings, so the crystal may be unstable against one.", "The hull is built from a list of measured and predicted phases of these elements, in the same method. Most of those were relaxed by a learned potential and then loosely by DFT, which in a few left the potential's cell as it was.", "The states at the Fermi level are averaged over about 0.1 eV.", "The formation energy is relative to fcc Ce, fcc Al and graphite.", "Our list of phases has no other structure of this formula, so none was compared.", "r²SCAN leaves the 4f electron of trivalent Ce at the Fermi level, which can make an insulator a metal. A partly filled 4f shell has several states in r²SCAN, and a calculation can end in one that is up to 0.1 eV per atom above the lowest.", "r²SCAN can give a metal moments that are too large, or that the real one lacks, and can choose the wrong order.", "The moment on Ce is the spin alone, without the orbital moment, which opposes the spin and is usually larger."], "values": {"formation_energy_eV_per_atom": -0.334, "energy_above_hull_meV_per_atom": 0, "cohesive_energy_eV_per_atom": 4.96, "band_gap_eV": 0.0, "states_at_fermi_level_per_eV_per_atom": 0.82, "unenhanced_sommerfeld_coefficient_mJ_per_K2_per_mol_of_atoms": 1.92, "density_g_per_cm3": 6.15, "volume_Å3_per_atom": 24.79, "magnetic_order": "ferromagnetic", "kind_of_order_is_decided_in_this_method": true, "net_moment_μB_per_formula_unit": 2.43, "dimensions_of_bonding": 3, "is_polar": false, "nearest_neighbours_Å": {"Ce–C": 2.49, "Ce–Al": 3.53}, "neighbours": {"Ce": "2 C at 2.49 Å (180° apart), 8 Ce at 3.53 Å and 4 Al at 3.53 Å", "Al": "12 Ce at 3.53 Å [cuboctahedron]", "C": "6 Ce at 2.49 Å [CCe₆ octahedron]"}, "lowest_mixture_of_other_formulas": [{"formula": "Ce6Al2C", "space_group": "Fm-3m", "share_of_atoms": 0.72, "formation_energy_eV_per_atom": -0.29, "structure_is_from": "Alexandria"}, {"formula": "Ce3AlC3", "space_group": "Pmma", "share_of_atoms": 0.28, "formation_energy_eV_per_atom": -0.39, "structure_is_by_analogy": true}], "energy_above_that_mixture_meV_per_atom": -17}, "structure": {"cell": {"a": 4.986}, "sites": [["Ce", "3c", 0, 0.5, 0.5], ["Al", "1a", 0, 0, 0], ["C", "1b", 0.5, 0.5, 0.5]], "relaxed_in": "r²SCAN", "before_relaxation": {"source": "a calculated one from the Materials Project", "space_group": "Pm-3m", "cell": {"a": 4.987}, "sites": [["Ce", "3c", 0, 0.5, 0.5], ["Al", "1a", 0, 0, 0], ["C", "1b", 0.5, 0.5, 0.5]]}}, "notes_on_the_results": {"notes": ["The relaxed crystal is itself among the listed phases, one from the Materials Project, and the Materials Project or the COD lists a sample in its space group."]}, "run_times": {"relaxation_and_ground_state": ["r²SCAN single point, 10 runs: from 8 s (5 atoms, 500 k-points, light settings) to 1.9 min (10 atoms, 216 k-points, spin-polarised, light settings) on 4 vCPUs (AMD EPYC), summing to 7.1 min.", "r²SCAN single point, 3 runs (spin-polarised): from 33 s (20 atoms, 108 k-points, light settings) to 91 s (10 atoms, 512 k-points) on 16 vCPUs (AMD EPYC), summing to 3.2 min.", "r²SCAN relaxation (5 atoms, 500 k-points, spin-polarised, 6 steps): 65 s on 4 vCPUs (AMD EPYC).", "r²SCAN relaxation (10 atoms, 512 k-points, spin-polarised, 6 steps): 7.9 min on 16 vCPUs (Intel Xeon).", "r²SCAN single point with band energies (5 atoms, 1,024 k-points, bands at 100 k-points, spin-polarised): 44 s on 4 vCPUs (AMD EPYC).", "Together these used 3.6 vCPU-hours."]}}